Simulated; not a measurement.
{"formula": "ZrTi2Ru3", "space_group": "P4/mmm", "property": "optical response and colour of a metal", "method": {"name": "r²SCAN", "program": "dft", "known_error": "In our tests on 21 metals, its reflectance near 633 nm missed the measured one by 4 percentage points in the median, but by 19 to 28 in copper, TiN and AuAl₂, and in an earlier test by 38 in VN."}, "notes": ["The spectrum is that of independent particles, without local fields or spin–orbit coupling. The free electrons' damping isn't calculated, but taken as 0.1 eV. The transitions between bands are smeared by 0.1 eV, and their lifetimes, which would smooth peaks and dips, are left out.", "A reflectance is a flat surface's at normal incidence, and the colour is that of its mirror reflection in daylight. They and ε are means over polarisations. The film is free-standing and has that mean ε, and the sunlight is AM1.5G. The sphere is far smaller than the wavelength, and a value for a range is a mean over photon energy.", "The lowest plasmon is taken as the first energy at which ε₁ rises through zero with an ε₂ under 2, or under 5 if that zero is sharp. The strongest peak of energy loss can lie far higher. Over 8 eV ε₁ often grazes zero, so the plasmon can be many eV wide, and another zero could have counted. Its energy hasn't been tested against measurement."], "structure": {"cell": {"a": 3.13, "c": 9.422}, "sites": [["Zr", "1a", 0, 0, 0], ["Ti", "2g", 0, 0, 0.3388], ["Ru", "1d", 0.5, 0.5, 0.5], ["Ru", "2h", 0.5, 0.5, 0.1796]], "relaxed_in": "r²SCAN", "starting_structure": "a calculated one from the Alexandria database"}, "values": {"unscreened_plasma_energy_of_free_electrons_eV": 4.52, "least_unscreened_plasma_energy_over_polarisations_eV": 4.39, "polarisation_of_plasmon_and_onset": "none, as they are those of the mean ε", "lowest_plasmon_eV": 11.3, "interband_onset_eV": null, "reflectance_percent": {"450 nm": 61, "550 nm": 57, "633 nm": 58, "650 nm": 57}, "permittivity_at_633_nm": {"ε1": 18, "ε2": 34}, "interband_ε2": {"0.5 eV": 23, "0.75 eV": 27, "1 eV": 22, "1.25 eV": 21, "1.5 eV": 21, "2 eV": 34, "3 eV": 28, "5 eV": 16}, "colour_CIELAB": {"L*": 80, "a*": 2, "b*": -3, "C*": 4}, "sunlight_absorbed_by_an_opaque_piece_percent": 43, "daylight_through_a_10_nm_film_percent": 12, "width_of_hyperbolic_range_eV": 0.0, "absorption_of_a_small_sphere_in_water_um2_per_um3": {"400 to 700 nm": 7.1, "700 to 1350 nm": 3.4}, "mean_interband_ε2_from_800_to_2500_nm": 23}, "ground_state": {"method": "r²SCAN", "program": "dft", "energy_above_hull_meV_per_atom": 38, "magnetic_order": "none"}, "notes_on_the_results": {"notes": ["The free electrons' plasma energy is 4.52 eV (4.6 across c and 4.4 along c). The mean ε₁ first rises through zero at 0.82 eV, but with an ε₂ of 28 that is too damped to count as a plasmon. The lowest zero that is sharp, or has little loss, is the plasmon at 11.30 eV.", "Up to 8 eV, the mean ε₂ of the transitions between bands has local peaks of 28 at 0.7 eV and 36 at 2.7 eV. It is already over 1 at 0.3 eV, the lowest energy that is looked at, so no onset is given. A clear window, in which it stays under 1 just above the plasmon, is looked for only where the plasmon lies under 5 eV.", "Between 0.5 and 5 eV, a small sphere of it in water absorbs with its most prominent peak at 1.24 eV, where its cross-section for each volume is 3.7 μm² per μm³ and ε is 14 + 21i for the polarisation that absorbs most. By 5 eV that cross-section has risen further, to 32. The sphere's plasmon needs ε₁ near −3.5 and a small ε₂.", "From 3.27 eV to 3.71 eV, ε₁ is negative for one polarisation and positive for another, and that is the widest of several such stretches. But to count as hyperbolic it has to be larger in size than ε₂ in both, and no such range is 0.05 eV wide. Within that stretch it comes nearest at 3.38 eV, where ε is −1.1 + 24i across c and 1.1 + 22i along c."]}, "run_times": {"this_property": ["r²SCAN single point with independent-particle optics (6 atoms, 600 k-points, 300-point k-mesh for the optics, 103 bands, k·p interpolation between the k-points): 49 s on 4 vCPUs (AMD EPYC)."]}}